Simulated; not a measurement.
{"formula": "Zr3Fe4Ge2Si2", "space_group": "Immm", "property": "plasma frequency and Fermi velocity", "method": {"name": "r²SCAN", "program": "The DFT code and BoltzTraP2 26.3.1", "known_error": "In our tests on 28 metals, its plasma frequencies missed the measured ones by 13% in the median and were mostly too high, most of all in the magnets Fe and FeSn, at 1.7 and 2.6 times the measured."}, "notes": ["BoltzTraP2 interpolated the bands from 3614 irreducible k-points. The sums over the Fermi surface are at 300 K, without spin–orbit coupling. The plasma frequency is Drude's, unscreened. All electrons are taken to have one mean free path λ, which isn't calculated. Correlations that make electrons heavier are left out.", "These are the figures of the magnetic order that is given, and can change much with that order.", "The remaining notes are on the crystal's structure and ground state.", "r²SCAN puts the magnetic metals Cr, Fe and Co too low in energy beside many of their compounds, so one that has been made can seem unstable, most of all where that element is among its competing phases.", "r²SCAN can give a metal moments that are too large, or that the real one lacks, and can choose the wrong order."], "caution": "The crystal's structure or ground state is in some doubt; see the notes after the results.", "values": {"plasma_frequency_eV": 1.84, "rms_fermi_velocity_1e5_m_per_s": 1.98, "resistivity_times_mean_free_path_1e-16_ohm_m2": 30.4, "lowest_plasma_frequency_eV": 1.62, "highest_plasma_frequency_eV": 1.96, "resistivity_times_mean_free_path_along_best_axis_1e-16_ohm_m2": 27.2, "resistivity_times_mean_free_path_along_worst_axis_1e-16_ohm_m2": 38.8}, "structure": {"cell": {"a": 3.906, "b": 6.569, "c": 12.991}, "sites": [["Zr", "2a", 0, 0, 0], ["Zr", "4j", 0.5, 0, 0.3726], ["Fe", "8l", 0, 0.3136, 0.3218], ["Ge", "4h", 0, 0.1996, 0.5], ["Si", "4i", 0, 0, 0.2203]], "relaxed_in": "r²SCAN", "starting_structure": "a calculated one from the Open Quantum Materials Database"}, "ground_state": {"method": "r²SCAN", "program": "dft", "energy_above_hull_meV_per_atom": 10, "magnetic_order": "antiferromagnetic"}, "notes_on_the_results": {"notes": ["The plasma frequency is 1.96 eV along a, 1.91 along b and 1.62 along c, with a root mean square of 1.84. On their own k-mesh, these sums have 0.50 states per eV and atom at the Fermi level.", "The resistivity times λ is 27.2 × 10⁻¹⁶ Ω m² along b, 27.5 along a and 38.8 along c, with a harmonic mean of 30.4.", "The remaining notes are on the crystal's structure and ground state.", "In its magnetic order, a distortion shifts atoms by up to 0.04 Å, which is averaged out in the structure that is given."]}, "run_times": {"this_property": ["r²SCAN single point with band energies, 21 runs (22 atoms, 256 k-points, spin-polarised): from 55 s (bands at 68 k-points) to 2.5 min (bands at 402 k-points) on 16 vCPUs (AMD EPYC), summing to 42 min.", "BoltzTraP2, band interpolation and Boltzmann transport, 4 runs (22 atoms): from 4 s (16 bands, 205 irreducible k-points) to 12 s (18 bands, 1,305 irreducible k-points) on 4 vCPUs (AMD EPYC), summing to 29 s.", "BoltzTraP2, band interpolation and Boltzmann transport (22 atoms, 18 bands, 3,614 irreducible k-points): 38 s on 32 vCPUs (AMD EPYC).", "Together these used 12 vCPU-hours."]}}